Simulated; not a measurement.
{"formula": "MgRhP", "space_group": "P-62m", "property": "Bader charges", "method": {"name": "r²SCAN, with Bader's analysis of the density", "program": "our DFT code", "known_error": "In our tests on over 100 crystals, our DFT code's and VASP's mean charges of an element differed by 0.01 e in the median, and by about 0.3 e at most, in perchlorates, where our DFT code's match a calculation with all the electrons."}, "notes": ["Sites are numbered by element in the order of the structure's list, and are given only where an element's atoms differ by 0.05 e or more.", "A Bader charge is not an oxidation state: in a salt it's usually smaller, and in an alloy it also counts how the atoms share the space.", "Our own script averages the atoms' charges, and gives any maximum of the density on a bond between two like atoms of a non-metal or metalloid to those atoms.", "Electrons between the atoms, as in an electride, count as an atom's unless the density has a maximum there."], "caution": "The crystal's structure or ground state is in some doubt; see the notes after the results.", "structure": {"cell": {"a": 6.381, "c": 3.711}, "sites": [["Mg", "3f", 0.4166, 0, 0], ["Rh", "3g", 0.7554, 0, 0.5], ["P", "1a", 0, 0, 0], ["P", "2d", "1/3", "2/3", 0.5]], "relaxed_in": "r²SCAN", "starting_structure": "a calculated one from the Alexandria database"}, "values": {"mean_charges_e": {"Mg": 1.67, "Rh": -0.54, "P": -1.13}, "charges_of_unlike_sites_e": {"P1": -0.54, "P2": -1.42}, "mean_basin_volumes_Å3": {"Mg": 5.3, "Rh": 18.4, "P": 20.0}}, "ground_state": {"method": "r²SCAN", "program": "our DFT code", "energy_above_hull_meV_per_atom": 26, "magnetic_order": "none"}, "notes_on_the_results": {"notes": ["The remaining notes are on the crystal's structure and ground state.", "Learned potentials relaxed some other structures of this formula and put them higher, and DFT didn't calculate them, so one may still be lower."]}, "run_times": {"this_property": ["Our DFT code, r²SCAN single point with Bader charges (9 atoms, 832 k-points): 26 s on 4 vCPUs (AMD EPYC)."]}}